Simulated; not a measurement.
{"formula": "Ca2Ag3Sn5", "space_group": "Cmc2_1", "property": "orbital make-up of the electronic states", "method": {"name": "r²SCAN, with Löwdin's projections of the states", "program": "our DFT code", "known_error": "In our tests on 61 crystals, our DFT code and VASP agreed within 0.05 eV on a centre and 1 point on a share nine times in ten, but another choice of orbitals often changes a share by 10 to 60% of itself, and typically moves a centre by 0.1 eV, or by 0.3 for an early metal's d and 0.7 for a metal's p."}, "notes": ["Our DFT code projects the states on free atoms' orbitals, made orthogonal by Löwdin's method, and our own script averages over energy, so counts and shares are approximate.", "A shell's centre is the mean energy of the middle 80% of its filled states, over all its element's atoms, and its marks are the means around their 10% and 90% points. Its count includes its share of the bonds, so a formally empty shell has one too.", "Energies are from the Fermi level, and states are counted down to −12 eV, or −17 for Sn 5s and Sn 5p. A shell may have gaps between its marks, so its centre is a mean and needn't be a level. Weight in a distant band can pull a mark far out, and the centre too.", "Densities of states are of both spins, and are converged to about 5%, except beside narrow peaks and in dips. Those at the Fermi level are averaged over about 0.1 eV, so beside a steep edge they take in its tail.", "The rest of the states lies in shells that aren't named, such as most elements' outer s, or in no orbital, as between the atoms. Most metals' empty p shells aren't projected on, so their neighbours' counts and shares take in part of that weight.", "The empty d shell of Ca is projected on for the shares, and not for the counts.", "The d shell of Ca is wide enough to take in part of the neighbours' states, so its weight at the Fermi level can be too high.", "These states are calculated without spin–orbit coupling, which would split Sn 5p.", "The remaining notes are on the crystal's structure and ground state.", "r²SCAN puts grey tin, the reference for Sn, about 0.1 eV per atom too far below white tin, the metal (against the real difference in Mehl et al., arXiv:2010.07168). So a metal's formation energy can be about 0.1 eV too high for each Sn atom, as our fit to measured intermetallics also finds, with a wide scatter. That changes its energy above the hull only where elemental Sn is a competing phase."], "structure": {"cell": {"a": 4.722, "b": 27.275, "c": 7.651}, "sites": [["Ca", "4a", 0, 0.0196, 0], ["Ca", "4a", 0, 0.3282, 0.0203], ["Ag", "4a", 0, 0.1046, 0.7216], ["Ag", "4a", 0, 0.2749, 0.5269], ["Ag", "4a", 0, 0.4502, 0.7903], ["Sn", "4a", 0, 0.1008, 0.3447], ["Sn", "4a", 0, 0.2046, 0.817], ["Sn", "4a", 0, 0.2088, 0.2327], ["Sn", "4a", 0, 0.3821, 0.4898], ["Sn", "4a", 0, 0.4523, 0.1778]], "relaxed_in": "r²SCAN", "starting_structure": "a calculated one from the Alexandria database"}, "values": {"filled_shells": {"Ag 4d": {"electrons_per_atom": 9.8, "centre_eV": -5.49, "lower_mark_eV": -6.2, "upper_mark_eV": -4.6}, "Sn 5s": {"electrons_per_atom": 1.7, "centre_eV": -7.25, "lower_mark_eV": -9.6, "upper_mark_eV": -2.1}, "Sn 5p": {"electrons_per_atom": 3.0, "centre_eV": -2.91, "lower_mark_eV": -6.7, "upper_mark_eV": -0.6}}, "states_at_the_fermi_level_per_eV_per_atom": 0.39, "mean_states_per_eV_per_atom_in_ranges_from_the_fermi_level": {"−1.5 to 0 eV": 0.38, "−0.3 to 0 eV": 0.38, "0 to 0.3 eV": 0.36, "0 to 1.5 eV": 0.43}, "shares_at_the_fermi_level_percent": {"Sn 5p": 57, "Ca 3d": 15, "Sn 5s": 12, "Ag 4d": 5, "the rest": 10}, "states_at_the_fermi_level_per_eV_per_atom_of_its_element": {"Ca 3d": 0.29, "Ag 4d": 0.065, "Sn 5s": 0.093, "Sn 5p": 0.44}}, "ground_state": {"method": "r²SCAN", "program": "our DFT code", "energy_above_hull_meV_per_atom": 79, "magnetic_order": "none"}, "notes_on_the_results": {"notes": ["Within 1.5 eV of the Fermi level the density of states, per eV and atom and averaged over about 0.1 eV, is highest (0.52) at +0.90 eV. Within 1.5 eV of the Fermi level it is lowest (0.29) at −0.60 eV."]}, "run_times": {"this_property": ["Our DFT code, r²SCAN single point with density of states, 2 runs (20 atoms, 320 k-points, 1,764-point k-mesh for the density of states): 6.7 to 11 min each on 16 vCPUs (Intel Xeon).", "Of these, the runs added for the analysis of the shells (methods run: r²SCAN) used 2.9 vCPU-hours.", "Of these, the runs added for the analysis of the Fermi level (methods run: r²SCAN) used 1.8 vCPU-hours.", "A calculation may also rest on runs that weren't added for it."]}}